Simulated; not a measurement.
{"formula": "YSe2S", "space_group": "Cmcm", "property": "plasma frequency and Fermi velocity", "method": {"name": "r²SCAN+rVV10", "program": "The DFT code and BoltzTraP2 26.3.1", "known_error": "In our tests on 28 metals, its plasma frequencies missed the measured ones by 13% in the median and were mostly too high, most of all in the magnets Fe and FeSn, at 1.7 and 2.6 times the measured."}, "notes": ["BoltzTraP2 interpolated the bands from 3890 irreducible k-points. The sums over the Fermi surface are at 300 K, without spin–orbit coupling. The plasma frequency is Drude's, unscreened. All electrons are taken to have one mean free path λ, which isn't calculated. Correlations that make electrons heavier are left out."], "values": {"plasma_frequency_eV": 7.11, "rms_fermi_velocity_1e5_m_per_s": 17.0, "resistivity_times_mean_free_path_1e-16_ohm_m2": 16.5, "lowest_plasma_frequency_eV": 0.31, "highest_plasma_frequency_eV": 8.73, "resistivity_times_mean_free_path_along_best_axis_1e-16_ohm_m2": 11.0, "resistivity_times_mean_free_path_along_worst_axis_1e-16_ohm_m2": null}, "structure": {"cell": {"a": 3.833, "b": 23.759, "c": 3.844}, "sites": [["Y", "4c", 0, 0.1757, 0.25], ["Se", "4c", 0, 0.5742, 0.25], ["Se", "4c", 0, 0.9258, 0.25], ["S", "4c", 0, 0.2946, 0.25]], "relaxed_in": "r²SCAN+rVV10", "starting_structure": "a calculated one from the Alexandria database"}, "ground_state": {"method": "r²SCAN+rVV10", "program": "dft", "energy_above_hull_meV_per_atom": 0, "magnetic_order": "none"}, "notes_on_the_results": {"notes": ["The plasma frequency is 8.73 eV along c, 8.69 along a and 0.31 along b, with a root mean square of 7.11. On their own k-mesh, these sums have 0.15 states per eV and atom at the Fermi level.", "The resistivity times λ is 11.0 × 10⁻¹⁶ Ω m² along c, 11.1 along a and 7600 along b, with a harmonic mean of 16.5. A product of over 999 isn't given as a value, since it is only rough, and the k-mesh's noise can make it far too low."]}, "run_times": {"this_property": ["r²SCAN+rVV10 single point with band energies, 10 runs (8 atoms, 240 k-points): from 10 s (bands at 100 k-points) to 27 s (bands at 1,945 k-points) on 16 vCPUs (AMD EPYC), summing to 3.0 min.", "BoltzTraP2, band interpolation and Boltzmann transport, 4 runs (8 atoms, 4 bands): from 11 s (265 irreducible k-points) to 19 s (1,440 irreducible k-points) on 4 vCPUs (AMD EPYC), summing to 54 s.", "BoltzTraP2, band interpolation and Boltzmann transport (8 atoms, 4 bands, 3,890 irreducible k-points): 58 s on 32 vCPUs (Intel Xeon).", "Together these used 82 vCPU-minutes."]}}